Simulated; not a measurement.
{"formula": "EuSbO4", "space_group": "P2_1/c", "property": "electric field gradients and quadrupole couplings", "method": {"name": "r²SCAN", "program": "dft", "known_error": "In our tests on 74 crystals, none a known magnet or with a U, 83 quadrupole couplings lay typically 10% from the measured ones, but small ones can be far off, and in four salts with nearly degenerate d orbitals Fe's Mössbauer splittings were mostly 1.6 to 3 times too large."}, "notes": ["The gradients are for atoms at rest. Vzz is the tensor's principal value of largest size. A coupling is the size of eQVzz/h, for the isotope's tabulated quadrupole moment Q (Stone, IAEA, INDC(NDS)-0833, 2021). A site's number counts its element's sites in the structure's order.", "Spin–orbit coupling is left out, which can move the gradients at and beside Eu and Sb. In our tests it moved some heavy elements' by next to nothing, and Bi's in Bi₂Se₃ by over half.", "The gradients are those of the magnetic state, whose order, uneven filling of the orbitals or slight distortion can give a site a gradient or an asymmetry that the structure's symmetry forbids. Where it makes a site's atoms differ, the largest is given. An NQR line leaves out the hyperfine field of that order, which would split it.", "The remaining notes are on the crystal's structure and ground state.", "r²SCAN puts Eu's filled 4f levels too high, which narrows the gap of a compound of divalent Eu or closes it, and its volume can be 5% too small. It also binds trivalent Eu too weakly, by about 0.6 eV for each Eu atom beyond its usual error, in our test against measurement.", "Beside the open 4f shell of trivalent Ce, Eu or Yb, the gap in r²SCAN usually opens at the 4f levels, and was 4 to 8 times too narrow in our tests on five oxides.", "r²SCAN can choose the wrong magnetic order, or give one to a crystal that really has none."], "caution": "The crystal's structure or ground state is in some doubt; see the notes after the results.", "structure": {"cell": {"a": 7.652, "b": 5.416, "c": 7.578, "beta": 99.72}, "sites": [["Eu", "4e", 0.1444, 0.228, 0.3958], ["Sb", "4e", 0.3371, 0.7316, 0.1959], ["O", "4e", 0.12, 0.519, 0.1708], ["O", "4e", 0.1683, 0.5006, 0.6274], ["O", "4e", 0.331, 0.6334, 0.9418], ["O", "4e", 0.4393, 0.0878, 0.8036]], "relaxed_in": "r²SCAN", "starting_structure": "a calculated one from the Materials Project"}, "values": {"sites": {"Eu": {"Vzz_1e21_V_per_m2": null}, "Sb": {"Vzz_1e21_V_per_m2": 5.69, "asymmetry": 0.17, "Vzz_axis": "at 86° to its shortest bond (to O)", "isotope": "121Sb", "quadrupole_coupling_size_MHz": 74.7, "highest_NQR_line_MHz": 22.3}, "O1": {"Vzz_1e21_V_per_m2": 7.17, "asymmetry": 0.12, "isotope": "17O", "quadrupole_coupling_size_MHz": 4.44, "highest_NQR_line_MHz": 1.33}, "O2": {"Vzz_1e21_V_per_m2": 7.94, "asymmetry": 0.13, "isotope": "17O", "quadrupole_coupling_size_MHz": 4.91, "highest_NQR_line_MHz": 1.47}, "O3": {"Vzz_1e21_V_per_m2": 11.1, "asymmetry": 0.6, "isotope": "17O", "quadrupole_coupling_size_MHz": 6.86, "highest_NQR_line_MHz": 1.94}, "O4": {"Vzz_1e21_V_per_m2": 11.6, "asymmetry": 0.76, "isotope": "17O", "quadrupole_coupling_size_MHz": 7.21, "highest_NQR_line_MHz": 1.99}}}, "ground_state": {"method": "r²SCAN", "program": "dft", "energy_above_hull_meV_per_atom": 0, "magnetic_order": "ferromagnetic", "kind_of_order_is_decided_in_this_method": false}, "notes_on_the_results": {"notes": ["In 10²¹ V/m², Vzz comes out as +13.3 (asymmetry 0.49) at Eu. That isn't given as a value, since the f shell isn't half full, and this calculation can't be relied on for which of its orbitals are filled.", "By Löwdin's projections, Sb's p orbital along the axis of Vzz holds 0.57 electrons, and the two across it 0.58 each on average. These counts move charge from anions to cations, so they compare only between sites with like neighbours, and to about 0.03 electron. In our tests an imbalance of under 0.2 electron followed the gradient poorly.", "The remaining notes are on the crystal's structure and ground state.", "Its Eu has a moment of about 6 μB, which marks it as trivalent, or nearly so. The real trivalent ion has no moment in its ground state, since its orbital moment, which is left out here, cancels its spin. r²SCAN also puts its one empty majority-spin 4f level at or just above the Fermi level, which closes any real gap or makes it far too narrow.", "The magnetic order is undecided, since the lowest states are too close to rank with confidence."]}, "run_times": {"this_property": ["r²SCAN single point with electric field gradients (24 atoms, 128 k-points, spin-polarised): 87 s on 16 vCPUs (AMD EPYC).", "r²SCAN single point (24 atoms, 128 k-points, spin-polarised): 69 s on 16 vCPUs (AMD EPYC).", "Together these used 42 vCPU-minutes."]}}